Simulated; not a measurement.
{"formula": "Ru2VGe", "space_group": "Fm-3m", "property": "an error bar on a formation energy", "method": {"name": "BEEF-vdW's ensemble, starting from the crystal as relaxed in r²SCAN", "program": "VASP 6.6.1", "settings": {"compare": "elements"}, "run_in": "BEEF-vdW", "as_run": ["Energies in BEEF-vdW, by VASP. Each spread is one standard deviation over its ensemble of functionals, with the structures and densities held.", "The crystal was relaxed again in BEEF-vdW, from its ground state's magnetic order, and its volume grew by 2.9%."], "by_quantity": ["formation energy: BEEF-vdW, with its ensemble's spread"], "in_general": "The crystal, its elements and competing phases are relaxed in BEEF-vdW, which has an ensemble of variants (Wellendorff et al., 2012). All variants are GGAs with the same dispersion, so their spread misses shared errors. Of our 124 nonmagnetic compounds, 65% had a measured enthalpy within one spread. BEEF-vdW's formation enthalpies averaged 0.18 eV per atom too shallow for insulators, 0.12 for carbides, nitrides and borides, and about right for intermetallics. VASP gives the energies, their parts, forces and stresses, and ASE makes the ensemble's members from the parts. Our own scripts step the structures to their minima, take differences between phases, and work out the members' spread and shares."}, "notes": ["Energies in BEEF-vdW, by VASP. Each spread is one standard deviation over its ensemble of functionals, with the structures and densities held.", "It wasn't set against any competing phase.", "All the ensemble's functionals are GGAs, so its spread leaves out what a U or exact exchange would do to d or f electrons with moments. Our 124 test compounds had no moments."], "values": {"formation_energy_in_BEEF-vdW_in_eV_per_atom": -0.35, "spread_of_the_formation_energy_over_BEEF-vdW's_ensemble_in_eV_per_atom": 0.095}, "structure": {"cell": {"a": 5.983}, "sites": [["Ru", "8c", 0.25, 0.25, 0.25], ["V", "4a", 0, 0, 0], ["Ge", "4b", 0.5, 0.5, 0.5]], "relaxed_in": "r²SCAN", "starting_structure": "a calculated one from the Materials Project"}, "notes_on_the_results": {"notes": ["The crystal was relaxed again in BEEF-vdW, from its ground state's magnetic order, and its volume grew by 2.9%.", "Formation energy: −0.350 eV per atom, with a spread of 0.095, from hcp Ru (space group P6_3/mmc), bcc V (space group Im-3m) and Ge (space group Fd-3m)."], "on_the_method": {"uncertainty_of_the_calculation": {"formation energy": "0.1 eV per atom"}}}, "run_times": {"this_calculation": ["VASP, BEEF-vdW single point (4 atoms, 5×5×5 k-mesh, spin-polarised, light settings): 15 s on 16 vCPUs (Intel Xeon).", "The learned potential PET-OMat, finite-difference Hessian to precondition DFT's relaxation, 2 runs (4 atoms): 7 to 8 s each on 4 vCPUs (AMD EPYC).", "VASP, BEEF-vdW relaxation, 2 runs (4 atoms, spin-polarised, 3 steps): 77 s (7×7×7 k-mesh) and 2.7 min (2,000 k-points) on 16 vCPUs (Intel Xeon).", "VASP, BEEF-vdW single point with its error ensemble, 4 runs: from 20 s (2 atoms, 13×13×13 k-mesh) to 72 s (4 atoms, 2,000 k-points, spin-polarised) on 16 vCPUs, summing to 2.3 min.", "Together these used 1.8 vCPU-hours."]}}